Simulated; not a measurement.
{"formula": "Ga2O3", "crystal": "α-Ga2O3", "space_group": "R-3c", "property": "how much a point defect lowers the lattice thermal conductivity", "of": {"defect": "C on O's site", "site": "18e (0.3033, 0, 0.25)", "charge": 4, "unpaired_electrons": 0, "guest's_distance_from_that_site_in_r²SCAN_Å": 1.48, "masses_amu": {"C": 12.0, "O": 16.0}, "1e20_per_cm3_as_percent_of_the_atoms": 0.097}, "series": ["Defects on O's site in α-Ga2O3, at a charge of +4, as scatterers of heat", "C on O's site in α-Ga2O3, at each charge, as a scatterer of heat", "C on O's site in different crystals, at a charge of +4, as a scatterer of heat"], "method": {"programs": "VASP 6.6.1 for the forces, phono3py 4.13 for three-phonon scattering and the Boltzmann equation, FourPhonon 1.3 for four-phonon scattering, and our own scripts for the sum over the three lowest branches, isotope scattering (by Tamura's formula), relaxations, force constants and T-matrix", "steps": ["The defect's spin and starting structure were taken from a separate search of ours in VASP, among several structures. By that search's energies in r²SCAN, set against HSE06's band edges, this is its stable charge for Fermi levels from 1.84 to 2.58 eV above the valence-band top, in a gap of 4.64 eV.", "It was relaxed in r²SCAN in supercells of 80 and 160 sites, and from r²SCAN's structure in HSE06 and in PBEsol in 80, each at that method's own lattice constants, in a uniform background charge. Its distances and stretching constants are given for the large supercell in r²SCAN, and for the small one in the other two.", "In each of those, force constants were calculated for the guest and its first neighbours, and for any far-moved or spin-bearing atoms and their neighbours, by moves of ±0.02 Å, with symmetry used for equivalent atoms. In r²SCAN's small supercell that was done for the nearest 23 atoms, out to about the second neighbours, and every method takes the outer ones' part from there. In r²SCAN's large supercell it was also done for 12 atoms at the ends of the bonds beyond those that the strain weakens most, and every method takes their part from there. HSE06 and PBEsol take the change from the small supercell to the large one from r²SCAN. Further out, to about 8 Å, the change in the force constants comes from the defect's strain and the pure crystal's third-order constants.", "Each phonon's rate of scattering is the T-matrix's, which holds to all orders for one defect in an endless crystal (after Mingo and others, 2010). It's averaged over the defect's orientations, multiplied by the concentration, and added to the phonon's other rates. A rate that is given for a frequency is a weighted mean over the phonons within about 12% of it, each scaled to it as the fourth power (or within about 20% and as the square, for the pure crystal's). So near a sharp resonance it can be far from the rate at that very frequency. Mass and bonds interfere, so their separate parts don't add up to the whole. A resonance here is a frequency at which one scattering channel's phase shift rises through an odd multiple of π/2, where that channel scatters as strongly as it can. It may be sharp or very broad, and is counted only if the shift goes on by at least 0.1π before it falls back. The shifts are found with the crystal's spectrum smoothed over about 0.2% of its highest frequency, so a resonance that needs a sharper feature of that spectrum, such as a flat band's edge, isn't counted. In 200 tests on coarser grids of frequencies and wavevectors, 96% gave the same result within 3%. In the others the lowest resonance moved by up to 60%, or was found on only one grid.", "The pure crystal was relaxed in each method, at 0 K and with no thermal expansion. HSE06's was relaxed in r²SCAN with the hybrid's change in the forces and stress added, as found in a supercell of 80 atoms.", "Its harmonic force constants come from moving each atom by ±0.02 Å, in r²SCAN in a supercell of 160 atoms. HSE06's and PBEsol's are those, plus the method's own difference from r²SCAN in 80 atoms. Each supercell has one k-point, away from Γ, and a cutoff of 420 eV. The dipoles' long-range part has VASP's Born charges in PBEsol, and the electronic permittivity in r²SCAN from our DFT code. It's multiplied by 1.05 in HSE06 and 0.90 in PBEsol, as fitted to their distant force constants.", "Its third- and fourth-order constants were fitted to the forces in small, randomly shaken supercells, in r²SCAN and in PBEsol. HSE06 has no fit of its own. It takes r²SCAN's, with the third order multiplied by 0.96, the ratio of the two methods' cubic forces in one shaken supercell.", "The conductivity is the lattice's alone, with three-phonon, four-phonon and natural isotope scattering, and is a mean over directions unless one is named. Relaxation times were summed over a mesh of 2,535 wavevectors, except in the three lowest branches, which our own script summed over 6,000 distinct ones that crowd towards Γ. There the three- and four-phonon rates are interpolated, with the three-phonon ones near Γ calculated on meshes two and four times as fine. For longer waves than were calculated, both are taken to fall as the square of the frequency. What the full solution of the Boltzmann equation adds to the relaxation times' result was taken from a mesh of 441 wavevectors, and the tunnelling between branches was added."], "known_error": "This method missed our pass mark against measurements at 300 K. For 11 impurities that give few free carriers, r²SCAN's added thermal resistivity is typically off by a factor of 1.6, either way, where the mark was 1.5. The worst three are off by 2.5 to 3, and the conductivity itself typically by 22%. Of 21 pairs of their samples that differ clearly, 15 are in the right order. A twelfth impurity gave no result. No oxide is in that check. It's much worse for dopants that give free carriers. For five in Si, 3C-SiC and GaN, the measured added resistivity is typically four times r²SCAN's, and can be far more, probably because the carriers' own scattering is left out. So these values aren't those of a crystal with that many free carriers. The change in the force constants is cut off beyond the nearest atoms, in every method alike. Against r²SCAN's own forces for a frozen sound wave, on ten dopants, that put the bonds' part of the scattering off by about 10% in the middle of the acoustic band, and by a typical factor of 1.5 (2.7 at worst) at the lowest frequencies tested, either way. Against published calculations of 12 defects, r²SCAN's added resistivity is within 40% for nine. For three shallow dopants it's about two to four times smaller than theirs, which we haven't explained."}, "results": {"r²SCAN": {"mean_conductivity_at_300_K_without_free_carriers_W_per_m_K": {"pure": 16.2, "1e17 per cm³": 16.2, "1e18 per cm³": 16.0, "1e19 per cm³": 14.7, "1e20 per cm³": 9.73, "1e21 per cm³": 4.36}, "defects_per_cm3_that_lower_it_by": {"a tenth": 1.1e+19, "half": 1.8e+20}, "with_1e20_defects_per_cm3": {"fall_at_300_K_percent": 40, "added_thermal_resistivity_at_300_K_m_K_per_kW": 41, "conductivity_at_300_K_with_part_of_the_scattering_W_per_m_K": {"the change of mass alone": 16.2, "the change of the bonds alone": 9.71}, "other_conductivities_W_per_m_K": {"across c, at 300 K": {"pure": 16.4, "with_defects": 9.82}, "along c, at 300 K": {"pure": 15.7, "with_defects": 9.54}, "at 200 K": {"pure": 28.0, "with_defects": 13.4}, "at 400 K": {"pure": 11.6, "with_defects": 7.84}, "at 600 K": {"pure": 7.45, "with_defects": 5.77}, "with boundaries that limit free paths to 20 nm, at 300 K": {"pure": 5.98, "with_defects": 4.3}, "with boundaries that limit free paths to 100 nm, at 300 K": {"pure": 9.24, "with_defects": 5.64}, "with boundaries that limit free paths to 1000 nm, at 300 K": {"pure": 13.1, "with_defects": 7.39}}, "below_which_half_of_the_heat_is_carried_by_relaxation_times_at_300_K": {"frequency_THz": {"pure": 2.6}, "free_path_nm": {"pure": 65}}, "mean_scattering_rates_of_phonons_at_300_K_per_ns": {"1.5 THz": {"by_the_defects": 36, "by_their_mass_alone": 0.00068, "by_their_bonds_alone": 37, "in_the_pure_crystal": 40}, "2 THz": {"by_the_defects": 160, "by_their_mass_alone": 0.0021, "by_their_bonds_alone": 160, "in_the_pure_crystal": 70}, "3 THz": {"by_the_defects": 430, "by_their_mass_alone": 0.0091, "by_their_bonds_alone": 430, "in_the_pure_crystal": 180}, "4 THz": {"by_the_defects": 260, "by_their_mass_alone": 0.024, "by_their_bonds_alone": 260, "in_the_pure_crystal": 370}, "6 THz": {"by_the_defects": 250, "by_their_mass_alone": 0.02, "by_their_bonds_alone": 250, "in_the_pure_crystal": 420}, "8 THz": {"by_the_defects": 260, "by_their_mass_alone": 0.26, "by_their_bonds_alone": 250, "in_the_pure_crystal": 850}}}, "lowest_resonance": {"frequency_THz": 2.4}, "the_guest's_neighbours": [{"to": "2 O", "distance_Å": 1.32, "stretching_constant_eV_per_Å2": 28.2}, {"to": "2 Ga", "distance_Å": 2.79, "stretching_constant_eV_per_Å2": 0.1}, {"to": "2 Ga", "distance_Å": 3.05, "stretching_constant_eV_per_Å2": 0.4}], "O's_neighbours_in_the_pure_crystal": [{"to": "2 Ga", "distance_Å": 1.93, "stretching_constant_eV_per_Å2": 6.8}, {"to": "2 Ga", "distance_Å": 2.07, "stretching_constant_eV_per_Å2": 1.5}], "principal_stiffnesses_against_moving_that_atom_alone_eV_per_Å2": {"C": [7.8, 38.0, 42.0], "O in the pure crystal": [9.3, 15.6, 21.4]}}, "HSE06": {"mean_conductivity_at_300_K_without_free_carriers_W_per_m_K": {"pure": 14.6, "1e17 per cm³": 14.5, "1e18 per cm³": 14.4, "1e19 per cm³": 13.2, "1e20 per cm³": 8.82, "1e21 per cm³": 3.98}, "defects_per_cm3_that_lower_it_by": {"a tenth": 1.1e+19, "half": 1.9e+20}, "with_1e20_defects_per_cm3": {"fall_at_300_K_percent": 39, "added_thermal_resistivity_at_300_K_m_K_per_kW": 45, "conductivity_at_300_K_with_part_of_the_scattering_W_per_m_K": {"the change of mass alone": 14.6, "the change of the bonds alone": 8.81}, "other_conductivities_W_per_m_K": {"across c, at 300 K": {"pure": 14.7, "with_defects": 8.84}, "along c, at 300 K": {"pure": 14.4, "with_defects": 8.77}, "at 200 K": {"pure": 24.8, "with_defects": 12.0}, "at 400 K": {"pure": 10.4, "with_defects": 7.15}, "at 600 K": {"pure": 6.83, "with_defects": 5.31}, "with boundaries that limit free paths to 20 nm, at 300 K": {"pure": 5.68, "with_defects": 4.14}, "with boundaries that limit free paths to 100 nm, at 300 K": {"pure": 8.57, "with_defects": 5.32}, "with boundaries that limit free paths to 1000 nm, at 300 K": {"pure": 11.9, "with_defects": 6.81}}, "below_which_half_of_the_heat_is_carried_by_relaxation_times_at_300_K": {"frequency_THz": {"pure": 2.6}, "free_path_nm": {"pure": 58}}, "mean_scattering_rates_of_phonons_at_300_K_per_ns": {"1.5 THz": {"by_the_defects": 53, "by_their_mass_alone": 0.0007, "by_their_bonds_alone": 54, "in_the_pure_crystal": 47}, "2 THz": {"by_the_defects": 200, "by_their_mass_alone": 0.0021, "by_their_bonds_alone": 200, "in_the_pure_crystal": 82}, "3 THz": {"by_the_defects": 440, "by_their_mass_alone": 0.0091, "by_their_bonds_alone": 440, "in_the_pure_crystal": 220}, "4 THz": {"by_the_defects": 260, "by_their_mass_alone": 0.02, "by_their_bonds_alone": 260, "in_the_pure_crystal": 420}, "6 THz": {"by_the_defects": 260, "by_their_mass_alone": 0.016, "by_their_bonds_alone": 260, "in_the_pure_crystal": 470}, "8 THz": {"by_the_defects": 260, "by_their_mass_alone": 0.37, "by_their_bonds_alone": 260, "in_the_pure_crystal": 980}}}, "lowest_resonance": {"frequency_THz": 2.3}, "the_guest's_neighbours": [{"to": "2 O", "distance_Å": 1.31, "stretching_constant_eV_per_Å2": 30.7}, {"to": "2 Ga", "distance_Å": 2.84, "stretching_constant_eV_per_Å2": 0.1}, {"to": "2 Ga", "distance_Å": 3.04, "stretching_constant_eV_per_Å2": 0.5}], "O's_neighbours_in_the_pure_crystal": [{"to": "2 Ga", "distance_Å": 1.92, "stretching_constant_eV_per_Å2": 6.3}, {"to": "2 Ga", "distance_Å": 2.08, "stretching_constant_eV_per_Å2": 1.1}], "principal_stiffnesses_against_moving_that_atom_alone_eV_per_Å2": {"C": [7.8, 41.0, 46.3], "O in the pure crystal": [9.4, 15.5, 21.3]}}, "PBEsol": {"mean_conductivity_at_300_K_without_free_carriers_W_per_m_K": {"pure": 15.1, "1e17 per cm³": 15.1, "1e18 per cm³": 14.9, "1e19 per cm³": 13.6, "1e20 per cm³": 8.78, "1e21 per cm³": 3.9}, "defects_per_cm3_that_lower_it_by": {"a tenth": 9.8e+18, "half": 1.6e+20}, "with_1e20_defects_per_cm3": {"fall_at_300_K_percent": 42, "added_thermal_resistivity_at_300_K_m_K_per_kW": 48, "conductivity_at_300_K_with_part_of_the_scattering_W_per_m_K": {"the change of mass alone": 15.1, "the change of the bonds alone": 8.77}, "other_conductivities_W_per_m_K": {"across c, at 300 K": {"pure": 15.4, "with_defects": 8.92}, "along c, at 300 K": {"pure": 14.4, "with_defects": 8.51}, "at 200 K": {"pure": 26.0, "with_defects": 12.0}, "at 400 K": {"pure": 10.8, "with_defects": 7.1}, "at 600 K": {"pure": 6.99, "with_defects": 5.28}, "with boundaries that limit free paths to 20 nm, at 300 K": {"pure": 5.72, "with_defects": 4.1}, "with boundaries that limit free paths to 100 nm, at 300 K": {"pure": 8.75, "with_defects": 5.27}, "with boundaries that limit free paths to 1000 nm, at 300 K": {"pure": 12.3, "with_defects": 6.74}}, "below_which_half_of_the_heat_is_carried_by_relaxation_times_at_300_K": {"frequency_THz": {"pure": 2.5}, "free_path_nm": {"pure": 62}}, "mean_scattering_rates_of_phonons_at_300_K_per_ns": {"1.5 THz": {"by_the_defects": 72, "by_their_mass_alone": 0.00078, "by_their_bonds_alone": 73, "in_the_pure_crystal": 43}, "2 THz": {"by_the_defects": 240, "by_their_mass_alone": 0.0023, "by_their_bonds_alone": 240, "in_the_pure_crystal": 75}, "3 THz": {"by_the_defects": 400, "by_their_mass_alone": 0.01, "by_their_bonds_alone": 400, "in_the_pure_crystal": 200}, "4 THz": {"by_the_defects": 220, "by_their_mass_alone": 0.02, "by_their_bonds_alone": 220, "in_the_pure_crystal": 380}, "6 THz": {"by_the_defects": 240, "by_their_mass_alone": 0.016, "by_their_bonds_alone": 240, "in_the_pure_crystal": 420}, "8 THz": {"by_the_defects": 240, "by_their_mass_alone": 0.7, "by_their_bonds_alone": 240, "in_the_pure_crystal": 940}}}, "lowest_resonance": {"frequency_THz": 2.0}, "the_guest's_neighbours": [{"to": "2 O", "distance_Å": 1.32, "stretching_constant_eV_per_Å2": 28.8}, {"to": "2 Ga", "distance_Å": 2.82, "stretching_constant_eV_per_Å2": 0.1}, {"to": "2 Ga", "distance_Å": 3.02, "stretching_constant_eV_per_Å2": 0.4}], "O's_neighbours_in_the_pure_crystal": [{"to": "2 Ga", "distance_Å": 1.93, "stretching_constant_eV_per_Å2": 6.1}, {"to": "2 Ga", "distance_Å": 2.08, "stretching_constant_eV_per_Å2": 1.3}], "principal_stiffnesses_against_moving_that_atom_alone_eV_per_Å2": {"C": [7.0, 35.8, 44.6], "O in the pure crystal": [8.5, 14.4, 19.7]}}}, "agreement": "At 300 K, 1e20 of these defects per cm³ lower the mean conductivity by 40% in r²SCAN, 39% in HSE06 and 42% in PBEsol. So the methods agree closely on the added resistivity, whose largest value is 1.16 times the smallest. Beside that of the O that it replaces, the guest's mean stiffness is 89% higher in r²SCAN, 106% higher in HSE06 and 105% higher in PBEsol. In every method the change of the bonds alone scatters more than that of mass. The lowest resonance is at 2.4 THz in r²SCAN, 2.3 THz in HSE06 and 2.0 THz in PBEsol.", "structure": {"host": {"cell_in_Å": {"r²SCAN": {"a": 4.996, "c": 13.465}, "HSE06": {"a": 4.986, "c": 13.454}, "PBEsol": {"a": 5.004, "c": 13.452}}, "sites_in_r²SCAN": [["Ga", "12c", 0.0, 0.0, 0.1448], ["O", "18e", 0.3033, 0.0, 0.25]], "starting_structure": "a measured one from the Crystallography Open Database"}, "the_guest's_place_in_r²SCAN_as_fractions_of_the_cell": [0.007, 0.0, 0.25], "nearby_atoms_in_r²SCAN_in_Å_from_the_guest_with_x_along_a_and_y_in_the_plane_of_a_and_b": [["C", 0.0, 0.0, 0.0], ["O", -0.72, 1.1, 0.03], ["O", -0.72, -1.1, -0.03], ["Ga", -0.03, 0.0, -2.79], ["Ga", -0.03, 0.0, 2.79], ["O", 0.95, 1.5, -2.27], ["O", 0.78, -1.58, -2.27], ["O", 0.95, -1.5, 2.27], ["O", 0.78, 1.58, 2.27], ["O", -1.82, 0.1, -2.28], ["O", -1.82, -0.1, 2.28], ["Ga", -0.01, -2.85, -0.88], ["Ga", -0.01, 2.85, 0.88], ["Ga", -2.55, 1.4, -0.88], ["Ga", -2.55, -1.4, 0.88], ["Ga", 2.48, 1.51, -0.94], ["Ga", 2.48, -1.51, 0.94]]}, "notes": {"on all the methods": ["These values are for this defect alone, spread at random, with no clusters or precipitates. The higher concentrations may be far more than the crystal can dissolve.", "A charged defect comes with free carriers or with other defects that balance its charge, and their own scattering is left out, as is any heat that carriers conduct. For a shallow dopant, the free carriers can scatter more than the dopant does.", "The charge's pull on the ions is included only within the supercell. In 16 tests in r²SCAN, carrying it on to 11 Å by Coulomb's law typically raised the added resistivity by about 10% (from −4 to +21%), so it's probably a little low here, unless other charges screen that pull. The rates at the lowest frequencies typically rose by half, and at most nearly threefold, while some others fell. In 56 more tests it moved the lowest resonance by over 10% in about a tenth, and at most by a factor of two.", "In r²SCAN the guest has moved 1.5 Å off the site of the O that it replaces, so it isn't a plain substitution, and is more like an interstitial beside a vacancy.", "Spin–orbit coupling is left out.", "In r²SCAN, the added resistivity at 1e20 per cm³ changes by 1.8% without the finest mesh of wavevectors, by relaxation times, and by 1.9% if the second neighbours' own force constants come from the strain alone.", "One of the pure crystal's shear moduli can be found from its long waves in two ways, which elasticity requires to agree. As speeds of sound, they differ by 13% in r²SCAN, probably from errors in the supercell's most distant force constants. ", "The pure crystal's own force constants and scattering rates were calculated once beforehand, in 842 core-hours, which the runs below leave out.", "VASP prints its BRMIX warning once in a charged cell's first, rough run, since that starts from neutral atoms' density. That one is harmless."]}, "run_times": ["r²SCAN relaxation in VASP, 2 runs (80 atoms): 273 to 1,574 s each on 16 vCPUs (AMD EPYC).", "r²SCAN force constants in VASP, 3 runs (80 atoms): 3,045 to 5,006 s each on 16 vCPUs (AMD EPYC, Intel Xeon).", "the change in the force constants, and the supercell's stability, 10 runs: 2 s each on 4 vCPUs (AMD EPYC, Intel Xeon).", "r²SCAN relaxation in VASP, 3 runs (160 atoms): 1,037 to 2,554 s each on 32 vCPUs (AMD EPYC, Intel Xeon).", "r²SCAN force constants in VASP, 13 runs (160 atoms): 1,396 to 2,700 s each on 32 vCPUs (AMD EPYC, Intel Xeon).", "the T-matrix, and the Boltzmann equation in phono3py, 3 runs: 295 to 532 s each on 16 vCPUs (AMD EPYC, Intel Xeon).", "the scattering's phase shifts, for any resonances, 3 runs: 104 to 138 s each on 16 vCPUs (Intel Xeon).", "HSE06 relaxation in VASP, 2 runs (80 atoms): 1,048 to 1,669 s each on 32 vCPUs (Intel Xeon).", "HSE06 force constants in VASP, 7 runs (80 atoms): 1,793 to 3,370 s each on 32 vCPUs (AMD EPYC, Intel Xeon).", "PBEsol relaxation in VASP (80 atoms): 778 s on 16 vCPUs (AMD EPYC).", "PBEsol force constants in VASP (80 atoms): 1,754 s on 16 vCPUs (Intel Xeon)."]}